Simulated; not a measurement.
{"material": "amorphous W₅₅Ir₄₀Au₅", "nominal_atomic_percent": {"Au": 5.0, "Ir": 40.0, "W": 55.0}, "how_its_cells_were_made": "The learned potential PET-MAD-S 1.6 cooled 6 melts of about 100 atoms (starting temperature 2500 to 3300 K) at 22 to 68 K/ps, with its pressure corrected to DFT's, to 45% of their starting temperature, and then to 300 K in a few ps. VASP, in r²SCAN at one k-point, without spin, then relaxed each glass's atoms and volume at 0 K. So fast a quench leaves more disorder than a real glass has, and the composition may really crystallise or unmix.", "cell": "Number 5 of 5. One cell's values scatter about the glass's.", "atoms_in_the_cell": {"Au": 5, "Ir": 41, "W": 56}, "structure": {"method": "A learned potential's quench, relaxed in r²SCAN by VASP.", "cubic_cell_side_angstrom": 11.727, "positions_angstrom": {"Au": [[4.99, 2.83, 8.74], [7.08, 11.07, 2.45], [8.44, 0.85, 0.63], [11.36, 1.45, 0.7], [10.45, 10.86, 11.54]], "Ir": [[4.45, 10.95, 1.78], [1.9, 10.47, 2.28], [1.06, 4.37, 8.79], [1.79, 3.34, 11.21], [7.12, 1.14, 9.22], [3.07, 4.07, 7.15], [6.39, 2.57, 11.34], [7.77, 7.53, 3.92], [6.26, 1.31, 4.18], [5.96, 5.14, 9.66], [1.84, 1.81, 6.0], [10.16, 8.83, 1.58], [8.13, 7.18, 0.95], [2.9, 6.22, 5.28], [4.94, 3.58, 3.59], [1.22, 5.75, 3.09], [9.12, 0.97, 7.32], [9.72, 3.68, 7.24], [3.45, 8.53, 1.14], [5.32, 9.43, 10.58], [9.45, 5.79, 10.51], [1.79, 9.07, 6.01], [8.7, 0.26, 4.57], [9.79, 2.22, 2.88], [8.96, 8.35, 8.29], [3.85, 10.04, 4.22], [8.08, 5.8, 8.07], [4.58, 4.34, 0.26], [10.43, 6.9, 3.45], [4.64, 0.03, 8.98], [6.77, 5.23, 5.01], [0.04, 9.17, 3.86], [0.89, 2.07, 3.3], [4.85, 7.36, 8.78], [1.29, 11.29, 7.6], [5.19, 7.45, 4.3], [10.46, 10.7, 8.68], [7.88, 9.65, 0.14], [0.82, 9.71, 10.11], [6.94, 3.51, 7.09], [3.86, 1.62, 10.91]], "W": [[0.12, 8.52, 7.88], [11.04, 11.56, 2.99], [11.03, 3.71, 10.35], [8.23, 3.5, 9.44], [3.38, 0.99, 3.66], [4.88, 1.86, 1.65], [2.06, 6.09, 0.47], [3.16, 9.67, 8.54], [11.6, 1.9, 8.01], [9.28, 5.66, 5.57], [5.21, 6.86, 0.04], [8.28, 2.93, 4.98], [10.68, 6.11, 7.94], [9.29, 3.44, 0.47], [9.9, 8.25, 5.82], [6.44, 0.49, 6.77], [10.94, 6.37, 0.88], [3.02, 10.8, 11.19], [2.85, 7.89, 10.4], [2.59, 3.81, 4.53], [2.59, 1.72, 8.54], [8.07, 10.65, 9.59], [7.26, 3.0, 2.23], [9.82, 1.43, 9.93], [5.88, 8.53, 2.04], [10.1, 8.35, 10.6], [0.79, 8.74, 0.7], [7.23, 7.55, 10.03], [5.96, 11.68, 11.57], [4.25, 8.42, 6.45], [4.72, 2.35, 5.94], [10.88, 1.7, 5.37], [2.13, 6.76, 7.83], [6.09, 9.65, 8.02], [0.49, 6.53, 10.16], [9.09, 9.63, 3.69], [6.32, 10.14, 4.97], [3.81, 6.01, 2.47], [2.38, 8.05, 3.47], [2.26, 1.08, 1.13], [0.02, 3.95, 1.49], [0.97, 0.63, 10.21], [0.34, 6.82, 5.45], [6.35, 5.66, 2.48], [3.78, 11.41, 6.39], [1.33, 11.38, 4.7], [3.3, 5.15, 9.83], [7.27, 4.99, 0.09], [7.01, 7.59, 6.44], [5.13, 5.49, 6.98], [2.73, 3.61, 1.94], [0.52, 4.32, 6.33], [8.85, 4.99, 2.77], [8.33, 10.28, 6.7], [11.04, 4.23, 4.1], [10.84, 10.77, 6.02]]}}, "density": {"method": "The volume that VASP's r²SCAN gave after the learned potential's quench.", "known_error": "Against 31 measured amorphous metals it was 3% high on average, and its root-mean-square error in a change was 9%.", "g_per_cm3": 19.7}, "resistivity": {"method": "Calculated by the Kubo–Greenwood formula, in r²SCAN without spin, by our plane-wave PAW DFT code, at 500 eV on a shifted 3×3×3 mesh. The formula's delta function is broadened to a half-width of 0.1 eV at 1/e of its height. The conductivity is averaged over the axes. The structure is VASP's relaxed one, with no thermal motion, so the temperature enters only by the Fermi function. Spin–orbit coupling, localisation beyond the cell, and a real sample's impurities, voids and surfaces are left out.", "known_error": "It narrowly missed our bar on 93 measured amorphous metals with under 40% of Mn, Fe and Co. It was about 10% low on average, and the root-mean-square error of the logarithm was 26% (32% among films), against 53% for one constant. By a split made afterwards, the 71 that are based on transition metals give 21% against 28%, with 83% of clearly different pairs in the right order, where our bar is 85%. All ten that measure over 300 µΩ cm came out at 0.4 to 0.7 of that. Only one of the 93 held nitrogen, and none was a boride or phosphide of an early transition metal.", "cautions": ["Some of these results are doubtful; see the notes after them."], "at_300_k_microohm_cm": 167.0, "at_other_broadenings_microohm_cm": {"0.05 eV": 184.0, "0.2 eV": 157.0, "0.4 eV": 148.0}, "notes_on_the_results": {"cautions": ["In this cell, the program found no broadening at which the conductivity is level at 300 K.", "Among the checked alloys that were calculated at 100 to 200 µΩ cm, one constant did as well as this method (22%), so a small difference from another such alloy may not be real."]}}, "density_of_states": {"method": "Our sums over the same levels, in r²SCAN without spin, by our plane-wave PAW DFT code, each broadened by exp(−x²/s²) with s = 0.15 eV, and counting both spins.", "known_error": "It wasn't checked against measurements. A measured Sommerfeld coefficient is larger than the bare one, by the electrons' coupling to vibrations and spins.", "at_the_fermi_level_per_ev_and_atom": 0.63}, "run_times": ["r²SCAN ground state and Kubo–Greenwood sums in our DFT code (102 atoms): 389 s on 16 vCPUs (AMD EPYC)."]}